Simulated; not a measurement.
{"formula": "Sc3AgAl", "space_group": "Cmcm", "property": "orbital make-up of the electronic states", "method": {"name": "r²SCAN, with Löwdin's projections of the states", "program": "our DFT code", "known_error": "In our tests on 61 crystals, our DFT code and VASP agreed within 0.05 eV on a centre and 1 point on a share nine times in ten, but another choice of orbitals often changes a share by 10 to 60% of itself, and typically moves a centre by 0.1 eV, or by 0.3 for an early metal's d and 0.7 for a metal's p."}, "notes": ["Our DFT code projects the states on free atoms' orbitals, made orthogonal by Löwdin's method, and our own script averages over energy, so counts and shares are approximate.", "A shell's centre is the mean energy of the middle 80% of its filled states, over all its element's atoms, and its marks are the means around their 10% and 90% points. Its count includes its share of the bonds, so a formally empty shell has one too.", "Energies are from the Fermi level, and states are counted down to −12 eV, or −17 for Sc 3d and Al 3p. A shell may have gaps between its marks, so its centre is a mean and needn't be a level. Weight in a distant band can pull a mark far out, and the centre too.", "Densities of states are of both spins, and are converged to about 5%, except beside narrow peaks and in dips. Those at the Fermi level are averaged over about 0.1 eV, so beside a steep edge they take in its tail.", "The rest of the states lies in shells that aren't named, such as most elements' outer s, or in no orbital, as between the atoms. Most metals' empty p shells aren't projected on, so their neighbours' counts and shares take in part of that weight.", "The d shell of Sc is wide enough to take in part of the neighbours' states, so its weight in the filled states and at the Fermi level can be too high.", "The remaining notes are on the crystal's structure and ground state.", "r²SCAN can give a metal moments that are too large, or that the real one lacks, and can choose the wrong order."], "caution": "The crystal's structure or ground state is in some doubt; see the notes after the results.", "values": {"filled_shells": {"Sc 3d": {"electrons_per_atom": 1.8, "centre_eV": -1.33, "lower_mark_eV": -4.2, "upper_mark_eV": -0.2}, "Ag 4d": {"electrons_per_atom": 9.7, "centre_eV": -5.2, "lower_mark_eV": -5.4, "upper_mark_eV": -4.7}, "Al 3p": {"electrons_per_atom": 2.9, "centre_eV": -1.98, "lower_mark_eV": -4.6, "upper_mark_eV": -0.5}}, "states_at_the_fermi_level_per_eV_per_atom": 0.69, "mean_states_per_eV_per_atom_in_ranges_from_the_fermi_level": {"−1.5 to 0 eV": 0.79, "−0.3 to 0 eV": 0.74, "0 to 0.3 eV": 0.62, "0 to 1.5 eV": 1.01}, "shares_at_the_fermi_level_percent": {"Sc 3d": 72, "Al 3p": 12, "Ag 4d": 4, "the rest": 13}, "states_at_the_fermi_level_per_eV_per_atom_of_its_element": {"Sc 3d": 0.83, "Ag 4d": 0.12, "Al 3p": 0.41}}, "structure": {"cell": {"a": 4.826, "b": 18.032, "c": 4.826}, "sites": [["Sc", "4c", 0, 0.0583, 0.25], ["Sc", "4c", 0, 0.2494, 0.25], ["Sc", "4c", 0, 0.439, 0.25], ["Ag", "4c", 0, 0.6539, 0.25], ["Al", "4c", 0, 0.8464, 0.25]], "relaxed_in": "r²SCAN", "starting_structure": "a calculated one from the Alexandria database"}, "ground_state": {"method": "r²SCAN", "program": "our DFT code", "energy_above_hull_meV_per_atom": 48, "magnetic_order": "ferromagnetic", "kind_of_order_is_decided_in_this_method": false}, "notes_on_the_results": {"notes": ["Within 1.5 eV of the Fermi level the density of states, per eV and atom and averaged over about 0.1 eV, is highest (1.48) at the upper end of that range. Within 1.5 eV of the Fermi level it is lowest (0.56) at +0.10 eV.", "The remaining notes are on the crystal's structure and ground state.", "The magnetic order is undecided, since the lowest states are too close to rank with confidence."]}, "run_times": {"this_property": ["Our DFT code, r²SCAN single point with density of states (10 atoms, 8×8×8 k-mesh, 14×14×14 k-mesh for the density of states, spin-polarised): 85 s on 16 vCPUs (AMD EPYC)."]}}